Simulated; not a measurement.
{"formula": "Co2NbSn", "space_group": "Fm-3m", "property": "Bader charges", "method": {"name": "r²SCAN, with Bader's analysis of the density", "program": "our DFT code", "known_error": "In our tests on over 100 crystals, our DFT code's and VASP's mean charges of an element differed by 0.01 e in the median, and by about 0.3 e at most, in perchlorates, where our DFT code's match a calculation with all the electrons."}, "notes": ["A Bader charge is not an oxidation state: in a salt it's usually smaller, and in an alloy it also counts how the atoms share the space.", "Our own script averages the atoms' charges, and gives any maximum of the density on a bond between two like atoms of a non-metal or metalloid to those atoms.", "Electrons between the atoms, as in an electride, count as an atom's unless the density has a maximum there.", "The values leave out spin–orbit coupling.", "The remaining notes are on the crystal's structure and ground state.", "r²SCAN puts the magnetic metals Cr, Fe and Co too low in energy beside many of their compounds, so one that has been made can seem unstable, most of all where that element is among its competing phases.", "r²SCAN can give a metal moments that are too large, or that the real one lacks, and can choose the wrong order."], "structure": {"cell": {"a": 6.161}, "sites": [["Co", "8c", 0.25, 0.25, 0.25], ["Nb", "4a", 0, 0, 0], ["Sn", "4b", 0.5, 0.5, 0.5]], "relaxed_in": "r²SCAN", "starting_structure": "a measured one from the Crystallography Open Database"}, "values": {"mean_charges_e": {"Co": -0.49, "Nb": 0.98, "Sn": -0.01}, "mean_basin_volumes_Å3": {"Co": 13.4, "Nb": 14.2, "Sn": 17.5}}, "ground_state": {"method": "r²SCAN", "program": "our DFT code", "energy_above_hull_meV_per_atom": 95, "magnetic_order": "ferromagnetic"}, "run_times": {"this_property": ["Our DFT code, r²SCAN single point with Bader charges (4 atoms, 15×15×15 k-mesh, spin-polarised): 25 s on 4 vCPUs (AMD EPYC)."]}}